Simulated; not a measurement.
{"formula": "Mn3Cr3O8", "space_group": "C2/m", "property": "band gap and magnetic moments under pressure", "method": {"name": "r²SCAN+U (U = 1.7 eV on Mn and 1 eV on Cr), from cells of slightly less and more volume with the shape and atoms relaxed, at 0 K", "program": "dft", "known_error": "In our tests of r²SCAN on nine mostly stiff crystals without moments, the gap's dE/d ln V was on average 1.0 eV from the measured one and its dE/dP 7 meV per GPa, though a soft crystal's error per GPa can be many times that, and those tests say nothing of a magnet's slopes."}, "notes": ["The remaining notes are on the crystal's structure and ground state.", "In our tests on oxides, the gap in r²SCAN with a U missed measured ones by 0.5 eV on average, and was about as often too wide as too narrow.", "r²SCAN+U can choose the wrong magnetic order, or give one to a crystal that really has none."], "caution": "Some of these results are doubtful; see the notes after them.", "values": {"gap_slope_with_pressure_meV_per_GPa": 0.9, "gap_slope_with_log_volume_eV": -0.16, "least_direct_gap_slope_with_log_volume_eV": -0.2, "log_moment_slope_with_log_volume": 0.2, "hydrostatic_bulk_modulus_GPa": 181}, "structure": {"cell": {"a": 10.538, "b": 5.945, "c": 5.922, "beta": 124.95}, "sites": [["Mn", "2a", 0, 0, 0], ["Mn", "4i", 0.3784, 0, 0.6323], ["Cr", "2c", 0, 0, 0.5], ["Cr", "4e", 0.25, 0.25, 0], ["O", "4i", 0.2319, 0, 0.7546], ["O", "4i", 0.2518, 0, 0.2224], ["O", "8j", 0.0177, 0.2212, 0.773]], "relaxed_in": "r²SCAN+U (U = 1.7 eV on Mn and 1 eV on Cr)", "starting_structure": "a calculated one from the Materials Project"}, "ground_state": {"method": "r²SCAN+U", "program": "dft", "energy_above_hull_meV_per_atom": 9, "band_gap_eV": 1.2, "magnetic_order": "antiferromagnetic"}, "notes_on_the_results": {"notes": ["With 2% less and more volume (steps of 0.02 in ln V), and the shape and atoms relaxed, in the same magnetic order, the pressure changes by +3.77 and −3.46 GPa, which is a bulk modulus of 181 GPa. Each 1% of volume changes a by 0.33%, b by 0.35% and c by 0.32%, and the angles too.", "The r²SCAN+U gap changes by +3 meV when squeezed and by −4 meV when stretched, so dE/d ln V is −0.16 eV and dE/dP is 0.9 meV per GPa.", "The least direct gap changes by +3 meV when squeezed and by −5 meV when stretched, so its dE/d ln V is −0.20 eV and its dE/dP is 1.1 meV per GPa.", "The integral of the spin density's size, which is 1.62 μB per atom, changes by −0.40% when squeezed and by +0.40% when stretched, so d ln m/d ln V is 0.20.", "A slope of under 1 eV in the volume is within the method's error, so even its sign is unsure.", "The remaining notes are on the crystal's structure and ground state.", "In rougher runs, whose k-points may differ, another magnetic order lies only 2.1 meV per Mn or Cr atom above the one that is given, and has a gap in r²SCAN+U that is about 0.4 eV narrower.", "In its magnetic order, a distortion shifts atoms by up to 0.01 Å, which is averaged out in the structure that is given."]}, "run_times": {"this_property": ["r²SCAN+U relaxation in a fixed cell, 7 runs (28 atoms, 140 k-points, spin-polarised): from 55 s (2 steps) to 3.0 min (5 steps) on 16 vCPUs (AMD EPYC), summing to 13 min.", "r²SCAN+U single point with band energies, 3 runs (28 atoms, 140 k-points, bands at 82 k-points, spin-polarised): 76 to 90 s each on 16 vCPUs (AMD EPYC), summing to 4.2 min.", "Together these used 4.5 vCPU-hours."]}}